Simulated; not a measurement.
{"series": "A molecule breaks one of a surface atom's bonds (the etchant: HCl; the proton's relay: none; the atom's end groups: F₂; the atom's bonds to the solid: 2; the kind of bond: one to the solid)", "what_changes": "the surface and its site", "about": "These values are gathered from the members' own records, and the series may have further members that aren't given here. A pair of members is compared in the methods that have both. The methods disagree on it if two put it in opposite orders, each by more than any stated margin, and it's otherwise too close to tell if one is within that margin. Signs are counted likewise. A percentage is null where the mean size is within the margin. Agreement between methods doesn't show that they're right.", "quantities": [{"quantity": "the barrier from the lowest earlier minimum on the surface to the saddle, in eV", "methods_and_checks": ["Plane-wave PAW DFT on slabs in VASP 6.6.1, with no zero-point terms. A learned potential proposed the structures, r²SCAN+rVV10 converged them, and any other method is a single point on those. Where 17 saddles from the same search were set against experiments, mostly for small molecules on silicon and metals, r²SCAN+rVV10's energy from the gas was off by 0.38 eV on average (70% of their mean size), and too low in 16. Against seven measured activation energies of eliminations from silanes, halodisilanes and germanes in the gas, r²SCAN+rVV10 with zero-point terms was off by 0.18 eV on average (8%), and missed our mark on the changes between like reactions (0.28 eV off, or about 100% of their mean size). On those molecules ωB97M-V (7%) and CCSD(T) (5%) met our marks. The highest step of one atom's removal didn't predict the measured activation energies of eight whole etches of Si and SiO₂, and missed our mark. Three of those, all by halogens or their atoms, had a stage for which no path to a stable product was found, and the other five were off by 0.8 eV on average (about 80%). These checks, and any counts of repeated searches, are from calculations in our DFT code, another code. The quickest 26 of 28 steps that were searched afresh in both codes had the same sort of outcome, though in one a search found only a part of the path. Their r²SCAN+rVV10 barriers and other energies differed by a mean 0.018 eV (under 2%), and by at most 0.05 eV but for two reaction energies (0.13 and 0.28 eV), whose searches probably found different products. The other 2 weren't compared. RPBE has no dispersion term, so can put a state that dispersion binds, as it does a large adsorbed molecule, far too high. The methods' agreement is therefore also counted without it. A value “on a cluster” is a hybrid's on the slab, corrected to the named method on a cluster that is cut from it, and so isn't independent of that hybrid's."], "members": [{"member": "amorphous SiO₂ with 4.1 F per nm²; site 2; (*O)₂SiF₂; bond to *O (a back bond)", "note": "Its own record lists a doubt.", "r²SCAN+rVV10": 1.44, "CCSD(T) on a cluster": 1.75, "HSE06-D3(BJ)": 1.53, "rev-vdW-DF2": 1.4, "RPBE": 1.61, "ωB97M-V on a cluster": 1.62}, {"member": "α-quartz SiO₂(0001) with 9.7 F per nm²; site 1; (*O)₂SiF₂; bond to *O (a back bond)", "note": "Its own record lists a doubt.", "r²SCAN+rVV10": 1.43, "CCSD(T) on a cluster": 1.72, "HSE06-D3(BJ)": 1.5, "rev-vdW-DF2": 1.35, "RPBE": 1.58, "ωB97M-V on a cluster": 1.59}], "agreement": {"margin": 0.03, "all methods but CCSD(T) on a cluster and RPBE and ωB97M-V on a cluster": {"on_each_member's_sign": {"agree": 2, "disagree": 0}, "on_each_pair's_order": {"agree": 0, "disagree": 0, "too_close_to_tell": 1}}, "all methods": {"on_each_member's_sign": {"agree": 2, "disagree": 0}, "on_each_pair's_order": {"agree": 0, "disagree": 0, "too_close_to_tell": 1}}, "HSE06-D3(BJ) against r²SCAN+rVV10": {"on_each_member's_sign": {"agree": 2, "disagree": 0}, "on_each_pair's_order": {"agree": 0, "disagree": 0, "too_close_to_tell": 1}, "mean_difference": 0.08, "mean_absolute_difference_as_percent_of_the_mean_size": 5.6, "mean_absolute_difference_in_changes_between_members_as_percent_of_their_mean_size": null}, "rev-vdW-DF2 against r²SCAN+rVV10": {"on_each_member's_sign": {"agree": 2, "disagree": 0}, "on_each_pair's_order": {"agree": 0, "disagree": 0, "too_close_to_tell": 1}, "mean_difference": -0.06, "mean_absolute_difference_as_percent_of_the_mean_size": 4.2, "mean_absolute_difference_in_changes_between_members_as_percent_of_their_mean_size": null}, "CCSD(T) on a cluster against r²SCAN+rVV10": {"on_each_member's_sign": {"agree": 2, "disagree": 0}, "on_each_pair's_order": {"agree": 0, "disagree": 0, "too_close_to_tell": 1}, "mean_difference": 0.3, "mean_absolute_difference_as_percent_of_the_mean_size": 20.9, "mean_absolute_difference_in_changes_between_members_as_percent_of_their_mean_size": null}, "RPBE against r²SCAN+rVV10": {"on_each_member's_sign": {"agree": 2, "disagree": 0}, "on_each_pair's_order": {"agree": 0, "disagree": 0, "too_close_to_tell": 1}, "mean_difference": 0.16, "mean_absolute_difference_as_percent_of_the_mean_size": 11.1, "mean_absolute_difference_in_changes_between_members_as_percent_of_their_mean_size": null}, "ωB97M-V on a cluster against r²SCAN+rVV10": {"on_each_member's_sign": {"agree": 2, "disagree": 0}, "on_each_pair's_order": {"agree": 0, "disagree": 0, "too_close_to_tell": 1}, "mean_difference": 0.17, "mean_absolute_difference_as_percent_of_the_mean_size": 11.8, "mean_absolute_difference_in_changes_between_members_as_percent_of_their_mean_size": null}}}, {"quantity": "the largest rise on the whole way from the reactants to the products, any desorption included, in eV", "methods_and_checks": ["Plane-wave PAW DFT on slabs in VASP 6.6.1, with no zero-point terms. A learned potential proposed the structures, r²SCAN+rVV10 converged them, and any other method is a single point on those. Where 17 saddles from the same search were set against experiments, mostly for small molecules on silicon and metals, r²SCAN+rVV10's energy from the gas was off by 0.38 eV on average (70% of their mean size), and too low in 16. Against seven measured activation energies of eliminations from silanes, halodisilanes and germanes in the gas, r²SCAN+rVV10 with zero-point terms was off by 0.18 eV on average (8%), and missed our mark on the changes between like reactions (0.28 eV off, or about 100% of their mean size). On those molecules ωB97M-V (7%) and CCSD(T) (5%) met our marks. The highest step of one atom's removal didn't predict the measured activation energies of eight whole etches of Si and SiO₂, and missed our mark. Three of those, all by halogens or their atoms, had a stage for which no path to a stable product was found, and the other five were off by 0.8 eV on average (about 80%). These checks, and any counts of repeated searches, are from calculations in our DFT code, another code. The quickest 26 of 28 steps that were searched afresh in both codes had the same sort of outcome, though in one a search found only a part of the path. Their r²SCAN+rVV10 barriers and other energies differed by a mean 0.018 eV (under 2%), and by at most 0.05 eV but for two reaction energies (0.13 and 0.28 eV), whose searches probably found different products. The other 2 weren't compared. RPBE has no dispersion term, so can put a state that dispersion binds, as it does a large adsorbed molecule, far too high. The methods' agreement is therefore also counted without it. A value “on a cluster” is a hybrid's on the slab, corrected to the named method on a cluster that is cut from it, and so isn't independent of that hybrid's."], "members": [{"member": "amorphous SiO₂ with 4.1 F per nm²; site 2; (*O)₂SiF₂; bond to *O (a back bond)", "note": "Its own record lists a doubt.", "r²SCAN+rVV10": 1.44, "CCSD(T) on a cluster": 1.75, "HSE06-D3(BJ)": 1.53, "rev-vdW-DF2": 1.4, "RPBE": 1.71, "ωB97M-V on a cluster": 1.62}, {"member": "α-quartz SiO₂(0001) with 9.7 F per nm²; site 1; (*O)₂SiF₂; bond to *O (a back bond)", "note": "Its own record lists a doubt.", "r²SCAN+rVV10": 1.43, "CCSD(T) on a cluster": 1.72, "HSE06-D3(BJ)": 1.5, "rev-vdW-DF2": 1.35, "RPBE": 1.67, "ωB97M-V on a cluster": 1.59}], "agreement": {"margin": 0.03, "all methods but CCSD(T) on a cluster and RPBE and ωB97M-V on a cluster": {"on_each_member's_sign": {"agree": 2, "disagree": 0}, "on_each_pair's_order": {"agree": 0, "disagree": 0, "too_close_to_tell": 1}}, "all methods": {"on_each_member's_sign": {"agree": 2, "disagree": 0}, "on_each_pair's_order": {"agree": 0, "disagree": 0, "too_close_to_tell": 1}}, "HSE06-D3(BJ) against r²SCAN+rVV10": {"on_each_member's_sign": {"agree": 2, "disagree": 0}, "on_each_pair's_order": {"agree": 0, "disagree": 0, "too_close_to_tell": 1}, "mean_difference": 0.08, "mean_absolute_difference_as_percent_of_the_mean_size": 5.6, "mean_absolute_difference_in_changes_between_members_as_percent_of_their_mean_size": null}, "rev-vdW-DF2 against r²SCAN+rVV10": {"on_each_member's_sign": {"agree": 2, "disagree": 0}, "on_each_pair's_order": {"agree": 0, "disagree": 0, "too_close_to_tell": 1}, "mean_difference": -0.06, "mean_absolute_difference_as_percent_of_the_mean_size": 4.2, "mean_absolute_difference_in_changes_between_members_as_percent_of_their_mean_size": null}, "CCSD(T) on a cluster against r²SCAN+rVV10": {"on_each_member's_sign": {"agree": 2, "disagree": 0}, "on_each_pair's_order": {"agree": 0, "disagree": 0, "too_close_to_tell": 1}, "mean_difference": 0.3, "mean_absolute_difference_as_percent_of_the_mean_size": 20.9, "mean_absolute_difference_in_changes_between_members_as_percent_of_their_mean_size": null}, "RPBE against r²SCAN+rVV10": {"on_each_member's_sign": {"agree": 2, "disagree": 0}, "on_each_pair's_order": {"agree": 0, "disagree": 0, "too_close_to_tell": 1}, "mean_difference": 0.255, "mean_absolute_difference_as_percent_of_the_mean_size": 17.8, "mean_absolute_difference_in_changes_between_members_as_percent_of_their_mean_size": null}, "ωB97M-V on a cluster against r²SCAN+rVV10": {"on_each_member's_sign": {"agree": 2, "disagree": 0}, "on_each_pair's_order": {"agree": 0, "disagree": 0, "too_close_to_tell": 1}, "mean_difference": 0.17, "mean_absolute_difference_as_percent_of_the_mean_size": 11.8, "mean_absolute_difference_in_changes_between_members_as_percent_of_their_mean_size": null}}}, {"quantity": "the saddle's energy from the gas, in eV", "methods_and_checks": ["Plane-wave PAW DFT on slabs in VASP 6.6.1, with no zero-point terms. A learned potential proposed the structures, r²SCAN+rVV10 converged them, and any other method is a single point on those. Where 17 saddles from the same search were set against experiments, mostly for small molecules on silicon and metals, r²SCAN+rVV10's energy from the gas was off by 0.38 eV on average (70% of their mean size), and too low in 16. Against seven measured activation energies of eliminations from silanes, halodisilanes and germanes in the gas, r²SCAN+rVV10 with zero-point terms was off by 0.18 eV on average (8%), and missed our mark on the changes between like reactions (0.28 eV off, or about 100% of their mean size). On those molecules ωB97M-V (7%) and CCSD(T) (5%) met our marks. The highest step of one atom's removal didn't predict the measured activation energies of eight whole etches of Si and SiO₂, and missed our mark. Three of those, all by halogens or their atoms, had a stage for which no path to a stable product was found, and the other five were off by 0.8 eV on average (about 80%). These checks, and any counts of repeated searches, are from calculations in our DFT code, another code. The quickest 26 of 28 steps that were searched afresh in both codes had the same sort of outcome, though in one a search found only a part of the path. Their r²SCAN+rVV10 barriers and other energies differed by a mean 0.018 eV (under 2%), and by at most 0.05 eV but for two reaction energies (0.13 and 0.28 eV), whose searches probably found different products. The other 2 weren't compared. RPBE has no dispersion term, so can put a state that dispersion binds, as it does a large adsorbed molecule, far too high. The methods' agreement is therefore also counted without it. A value “on a cluster” is a hybrid's on the slab, corrected to the named method on a cluster that is cut from it, and so isn't independent of that hybrid's."], "members": [{"member": "amorphous SiO₂ with 4.1 F per nm²; site 2; (*O)₂SiF₂; bond to *O (a back bond)", "note": "Its own record lists a doubt.", "r²SCAN+rVV10": 1.16, "CCSD(T) on a cluster": 1.45, "HSE06-D3(BJ)": 1.22, "rev-vdW-DF2": 1.14, "RPBE": 1.71, "ωB97M-V on a cluster": 1.32}, {"member": "α-quartz SiO₂(0001) with 9.7 F per nm²; site 1; (*O)₂SiF₂; bond to *O (a back bond)", "note": "Its own record lists a doubt.", "r²SCAN+rVV10": 1.22, "CCSD(T) on a cluster": 1.54, "HSE06-D3(BJ)": 1.3, "rev-vdW-DF2": 1.18, "RPBE": 1.67, "ωB97M-V on a cluster": 1.39}], "agreement": {"margin": 0.03, "all methods but CCSD(T) on a cluster and RPBE and ωB97M-V on a cluster": {"on_each_member's_sign": {"agree": 2, "disagree": 0}, "on_each_pair's_order": {"agree": 1, "disagree": 0}}, "all methods": {"on_each_member's_sign": {"agree": 2, "disagree": 0}, "on_each_pair's_order": {"agree": 0, "disagree": 1}}, "HSE06-D3(BJ) against r²SCAN+rVV10": {"on_each_member's_sign": {"agree": 2, "disagree": 0}, "on_each_pair's_order": {"agree": 1, "disagree": 0}, "mean_difference": 0.07, "mean_absolute_difference_as_percent_of_the_mean_size": 5.9, "mean_absolute_difference_in_changes_between_members_as_percent_of_their_mean_size": 33.3}, "rev-vdW-DF2 against r²SCAN+rVV10": {"on_each_member's_sign": {"agree": 2, "disagree": 0}, "on_each_pair's_order": {"agree": 1, "disagree": 0}, "mean_difference": -0.03, "mean_absolute_difference_as_percent_of_the_mean_size": 2.5, "mean_absolute_difference_in_changes_between_members_as_percent_of_their_mean_size": 33.3}, "CCSD(T) on a cluster against r²SCAN+rVV10": {"on_each_member's_sign": {"agree": 2, "disagree": 0}, "on_each_pair's_order": {"agree": 1, "disagree": 0}, "mean_difference": 0.305, "mean_absolute_difference_as_percent_of_the_mean_size": 25.6, "mean_absolute_difference_in_changes_between_members_as_percent_of_their_mean_size": 50.0}, "RPBE against r²SCAN+rVV10": {"on_each_member's_sign": {"agree": 2, "disagree": 0}, "on_each_pair's_order": {"agree": 0, "disagree": 1}, "mean_difference": 0.5, "mean_absolute_difference_as_percent_of_the_mean_size": 42.0, "mean_absolute_difference_in_changes_between_members_as_percent_of_their_mean_size": 166.7}, "ωB97M-V on a cluster against r²SCAN+rVV10": {"on_each_member's_sign": {"agree": 2, "disagree": 0}, "on_each_pair's_order": {"agree": 1, "disagree": 0}, "mean_difference": 0.165, "mean_absolute_difference_as_percent_of_the_mean_size": 13.9, "mean_absolute_difference_in_changes_between_members_as_percent_of_their_mean_size": 16.7}}}, {"quantity": "the adsorption energy, in eV", "methods_and_checks": ["Plane-wave PAW DFT on slabs in VASP 6.6.1, with no zero-point terms. A learned potential proposed the structures, r²SCAN+rVV10 converged them, and any other method is a single point on those. Where 17 saddles from the same search were set against experiments, mostly for small molecules on silicon and metals, r²SCAN+rVV10's energy from the gas was off by 0.38 eV on average (70% of their mean size), and too low in 16. Against seven measured activation energies of eliminations from silanes, halodisilanes and germanes in the gas, r²SCAN+rVV10 with zero-point terms was off by 0.18 eV on average (8%), and missed our mark on the changes between like reactions (0.28 eV off, or about 100% of their mean size). On those molecules ωB97M-V (7%) and CCSD(T) (5%) met our marks. The highest step of one atom's removal didn't predict the measured activation energies of eight whole etches of Si and SiO₂, and missed our mark. Three of those, all by halogens or their atoms, had a stage for which no path to a stable product was found, and the other five were off by 0.8 eV on average (about 80%). These checks, and any counts of repeated searches, are from calculations in our DFT code, another code. The quickest 26 of 28 steps that were searched afresh in both codes had the same sort of outcome, though in one a search found only a part of the path. Their r²SCAN+rVV10 barriers and other energies differed by a mean 0.018 eV (under 2%), and by at most 0.05 eV but for two reaction energies (0.13 and 0.28 eV), whose searches probably found different products. The other 2 weren't compared. RPBE has no dispersion term, so can put a state that dispersion binds, as it does a large adsorbed molecule, far too high. The methods' agreement is therefore also counted without it. A value “on a cluster” is a hybrid's on the slab, corrected to the named method on a cluster that is cut from it, and so isn't independent of that hybrid's."], "members": [{"member": "amorphous SiO₂ with 4.1 F per nm²; site 2; (*O)₂SiF₂; bond to *O (a back bond)", "note": "Its own record lists a doubt.", "r²SCAN+rVV10": -0.28, "CCSD(T) on a cluster": -0.29, "HSE06-D3(BJ)": -0.31, "rev-vdW-DF2": -0.26, "RPBE": 0.11, "ωB97M-V on a cluster": -0.3}, {"member": "α-quartz SiO₂(0001) with 9.7 F per nm²; site 1; (*O)₂SiF₂; bond to *O (a back bond)", "note": "Its own record lists a doubt.", "r²SCAN+rVV10": -0.22, "CCSD(T) on a cluster": -0.19, "HSE06-D3(BJ)": -0.2, "rev-vdW-DF2": -0.17, "RPBE": 0.09, "ωB97M-V on a cluster": -0.2}], "agreement": {"margin": 0.03, "all methods but CCSD(T) on a cluster and RPBE and ωB97M-V on a cluster": {"on_each_member's_sign": {"agree": 2, "disagree": 0}, "on_each_pair's_order": {"agree": 1, "disagree": 0}}, "all methods": {"on_each_member's_sign": {"agree": 0, "disagree": 2}, "on_each_pair's_order": {"agree": 0, "disagree": 0, "too_close_to_tell": 1}}, "HSE06-D3(BJ) against r²SCAN+rVV10": {"on_each_member's_sign": {"agree": 2, "disagree": 0}, "on_each_pair's_order": {"agree": 1, "disagree": 0}, "mean_difference": -0.005, "mean_absolute_difference_as_percent_of_the_mean_size": 10.0, "mean_absolute_difference_in_changes_between_members_as_percent_of_their_mean_size": 83.3}, "rev-vdW-DF2 against r²SCAN+rVV10": {"on_each_member's_sign": {"agree": 2, "disagree": 0}, "on_each_pair's_order": {"agree": 1, "disagree": 0}, "mean_difference": 0.035, "mean_absolute_difference_as_percent_of_the_mean_size": 14.0, "mean_absolute_difference_in_changes_between_members_as_percent_of_their_mean_size": 50.0}, "CCSD(T) on a cluster against r²SCAN+rVV10": {"on_each_member's_sign": {"agree": 2, "disagree": 0}, "on_each_pair's_order": {"agree": 1, "disagree": 0}, "mean_difference": 0.01, "mean_absolute_difference_as_percent_of_the_mean_size": 8.0, "mean_absolute_difference_in_changes_between_members_as_percent_of_their_mean_size": 66.7}, "RPBE against r²SCAN+rVV10": {"on_each_member's_sign": {"agree": 0, "disagree": 2}, "on_each_pair's_order": {"agree": 0, "disagree": 0, "too_close_to_tell": 1}, "mean_difference": 0.35, "mean_absolute_difference_as_percent_of_the_mean_size": 140.0, "mean_absolute_difference_in_changes_between_members_as_percent_of_their_mean_size": 133.3}, "ωB97M-V on a cluster against r²SCAN+rVV10": {"on_each_member's_sign": {"agree": 2, "disagree": 0}, "on_each_pair's_order": {"agree": 1, "disagree": 0}, "mean_difference": 0.0, "mean_absolute_difference_as_percent_of_the_mean_size": 8.0, "mean_absolute_difference_in_changes_between_members_as_percent_of_their_mean_size": 66.7}}}, {"quantity": "the reaction energy, in eV", "methods_and_checks": ["Plane-wave PAW DFT on slabs in VASP 6.6.1, with no zero-point terms. A learned potential proposed the structures, r²SCAN+rVV10 converged them, and any other method is a single point on those. Where 17 saddles from the same search were set against experiments, mostly for small molecules on silicon and metals, r²SCAN+rVV10's energy from the gas was off by 0.38 eV on average (70% of their mean size), and too low in 16. Against seven measured activation energies of eliminations from silanes, halodisilanes and germanes in the gas, r²SCAN+rVV10 with zero-point terms was off by 0.18 eV on average (8%), and missed our mark on the changes between like reactions (0.28 eV off, or about 100% of their mean size). On those molecules ωB97M-V (7%) and CCSD(T) (5%) met our marks. The highest step of one atom's removal didn't predict the measured activation energies of eight whole etches of Si and SiO₂, and missed our mark. Three of those, all by halogens or their atoms, had a stage for which no path to a stable product was found, and the other five were off by 0.8 eV on average (about 80%). These checks, and any counts of repeated searches, are from calculations in our DFT code, another code. The quickest 26 of 28 steps that were searched afresh in both codes had the same sort of outcome, though in one a search found only a part of the path. Their r²SCAN+rVV10 barriers and other energies differed by a mean 0.018 eV (under 2%), and by at most 0.05 eV but for two reaction energies (0.13 and 0.28 eV), whose searches probably found different products. The other 2 weren't compared. RPBE has no dispersion term, so can put a state that dispersion binds, as it does a large adsorbed molecule, far too high. The methods' agreement is therefore also counted without it. A value “on a cluster” is a hybrid's on the slab, corrected to the named method on a cluster that is cut from it, and so isn't independent of that hybrid's."], "members": [{"member": "amorphous SiO₂ with 4.1 F per nm²; site 2; (*O)₂SiF₂; bond to *O (a back bond)", "note": "Its own record lists a doubt. It's to the lowest product found, which is at another bond or site than the path. The path's own is +0.23 eV in r²SCAN+rVV10.", "r²SCAN+rVV10": 0.11, "HSE06-D3(BJ)": 0.07, "rev-vdW-DF2": 0.04, "RPBE": 0.1}, {"member": "α-quartz SiO₂(0001) with 9.7 F per nm²; site 1; (*O)₂SiF₂; bond to *O (a back bond)", "note": "Its own record lists a doubt. It's to the lowest product found, which is at another bond or site than the path. The path's own is +0.55 eV in r²SCAN+rVV10.", "r²SCAN+rVV10": 0.12, "HSE06-D3(BJ)": 0.18, "rev-vdW-DF2": 0.16, "RPBE": 0.49}], "agreement": {"margin": 0.03, "all methods but RPBE": {"on_each_member's_sign": {"agree": 2, "disagree": 0}, "on_each_pair's_order": {"agree": 0, "disagree": 0, "too_close_to_tell": 1}}, "all methods": {"on_each_member's_sign": {"agree": 2, "disagree": 0}, "on_each_pair's_order": {"agree": 0, "disagree": 0, "too_close_to_tell": 1}}, "HSE06-D3(BJ) against r²SCAN+rVV10": {"on_each_member's_sign": {"agree": 2, "disagree": 0}, "on_each_pair's_order": {"agree": 0, "disagree": 0, "too_close_to_tell": 1}, "mean_difference": 0.01, "mean_absolute_difference_as_percent_of_the_mean_size": 43.5, "mean_absolute_difference_in_changes_between_members_as_percent_of_their_mean_size": null}, "rev-vdW-DF2 against r²SCAN+rVV10": {"on_each_member's_sign": {"agree": 2, "disagree": 0}, "on_each_pair's_order": {"agree": 0, "disagree": 0, "too_close_to_tell": 1}, "mean_difference": -0.015, "mean_absolute_difference_as_percent_of_the_mean_size": 47.8, "mean_absolute_difference_in_changes_between_members_as_percent_of_their_mean_size": null}, "RPBE against r²SCAN+rVV10": {"on_each_member's_sign": {"agree": 2, "disagree": 0}, "on_each_pair's_order": {"agree": 0, "disagree": 0, "too_close_to_tell": 1}, "mean_difference": 0.18, "mean_absolute_difference_as_percent_of_the_mean_size": 165.2, "mean_absolute_difference_in_changes_between_members_as_percent_of_their_mean_size": null}}}]}